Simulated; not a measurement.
{"formula": "Lu(SeO3)F", "space_group": "P2_1/c", "property": "dielectric response", "method": {"name": "r²SCAN perturbation theory, at 0 K", "program": "dft", "known_error": "In our tests against measurements, in r²SCAN, electronic permittivities of main-group and closed-shell compounds were typically 4% too high (65 crystals), and static ones under 20 were 4% off (85, mostly measured at room temperature)."}, "notes": ["The indices and the reflectance, at normal incidence, hold well below the gap and above the vibrations, and the polarisability is by Clausius and Mossotti's relation. A single permittivity is a mean over directions, and the single index and the reflectance follow from the mean electronic permittivity. The principal indices are listed lowest first, and the birefringence is their spread.", "Tensors have x along a and y in the plane of a and b, and a Born tensor is that of the atom at its site's listed position, with a row for each direction of the field. An element's sites are numbered in the structure's order.", "The listed frequencies are harmonic, at Γ and transverse, with each degenerate set given once. Stability away from Γ wasn't calculated.", "The remaining notes are on the crystal's structure and ground state.", "The gap in r²SCAN is typically 20 to 30% too narrow, by our tests."], "values": {"static_permittivity": 10.8, "electronic_permittivity": 3.48, "ionic_permittivity": 7.31, "refractive_index": 1.87, "principal_refractive_indices": [1.791, 1.86, 1.943], "birefringence": 0.152, "reflectance_below_the_gap": 0.091, "electronic_polarisability_Å3_per_formula_unit": 8.4, "static_permittivity_tensor": [[12.0, 0, 0.03], [0, 12.4, 0], [0.03, 0, 7.99]], "electronic_permittivity_tensor": [[3.76, 0, -0.08], [0, 3.46, 0], [-0.08, 0, 3.22]], "born_charges_e": [{"site": "Lu", "mean": 4.0, "tensor": [[4.39, 0.02, 0.07], [0.06, 3.84, -0.23], [-0.22, 0.24, 3.77]]}, {"site": "Se", "mean": 2.97, "tensor": [[3.56, 0.12, -0.39], [0.3, 2.92, 0.29], [-0.19, 0.35, 2.42]]}, {"site": "O1", "mean": -1.94, "tensor": [[-2.03, 0.16, -0.49], [0.7, -1.92, 0.74], [-0.34, 0.31, -1.88]]}, {"site": "O2", "mean": -1.79, "tensor": [[-2.08, -0.59, -0.29], [-0.68, -2.36, 0.05], [0.13, 0.47, -0.91]]}, {"site": "O3", "mean": -1.81, "tensor": [[-2.86, 0.36, 0.92], [0.19, -1.12, -0.33], [0.35, -0.3, -1.46]]}, {"site": "F", "mean": -1.43, "tensor": [[-0.99, 0.04, 0.18], [0.07, -1.35, 0.27], [0.28, 0.12, -1.94]]}], "infrared_active_frequencies_cm-1": [90, 105, 106, 113, 120, 138, 142, 155, 174, 177, 198, 208, 214, 245, 252, 279, 284, 313, 337, 340, 377, 401, 430, 445, 475, 478, 486, 642, 681, 740, 746, 815, 820], "permittivity_that_each_adds": [0.11, 0.86, 0.11, 0.84, 0.72, 0.48, 0.23, 0.05, 0.0, 0.2, 0.0, 0.0, 0.97, 0.38, 0.14, 0.14, 0.07, 0.1, 0.17, 0.06, 0.07, 0.47, 0.01, 0.18, 0.02, 0.19, 0.13, 0.22, 0.06, 0.01, 0.23, 0.07, 0.02], "other_optical_frequencies_cm-1": [62, 74, 96, 101, 106, 118, 123, 133, 146, 165, 173, 192, 207, 208, 215, 230, 240, 268, 276, 287, 326, 355, 362, 384, 405, 436, 449, 476, 482, 488, 648, 684, 748, 758, 822, 839], "highest_polar_longitudinal_frequency_cm-1": 872}, "structure": {"cell": {"a": 6.493, "b": 6.845, "c": 7.071, "beta": 98.32}, "sites": [["Lu", "4e", 0.137, 0.1407, 0.3255], ["Se", "4e", 0.3538, 0.6195, 0.2897], ["O", "4e", 0.1746, 0.0302, 0.6476], ["O", "4e", 0.1773, 0.6923, 0.7788], ["O", "4e", 0.4813, 0.1853, 0.3619], ["F", "4e", 0.1625, 0.119, 0.0259]], "relaxed_in": "r²SCAN", "starting_structure": "a calculated one from the Materials Project"}, "ground_state": {"method": "r²SCAN", "program": "dft", "energy_above_hull_meV_per_atom": 6, "magnetic_order": "none"}, "notes_on_the_results": {"notes": ["Of the 7.31 that the ions add to the mean permittivity, 0.97 comes from the vibration at 214 cm⁻¹ (kinetic energy 38% Lu, 34% Se and 27% O), 0.86 from that at 105 cm⁻¹ (60% Lu, 25% Se and 12% O) and 0.84 from that at 113 cm⁻¹ (52% O, 31% F and 11% Lu). The lowest vibration that adds 0.1 or more is at 90 cm⁻¹ (64% Lu, 23% Se and 10% O), and adds 0.11. The polar vibrations' mean frequency, weighted by what each adds and taken over inverse squares, is 155 cm⁻¹.", "The lowest optical vibration's kinetic energy is 59% Lu, 28% Se and 11% O, and the highest one's 88% O and 12% Se.", "The structure's symmetry forbids piezoelectricity."]}, "run_times": {"this_property": ["r²SCAN DFPT Γ-point phonons, permittivity and Born charges with their ground state (24 atoms, 36 k-points, further k-points of its own for the field's response): 4.8 min on 16 vCPUs (Intel Xeon)."]}}